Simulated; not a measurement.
{"formula": "ScCu2In", "space_group": "Fm-3m", "property": "orbital make-up of the electronic states", "method": {"name": "r²SCAN, with Löwdin's projections of the states", "program": "our DFT code", "known_error": "In our tests on 61 crystals, our DFT code and VASP agreed within 0.05 eV on a centre and 1 point on a share nine times in ten, but another choice of orbitals often changes a share by 10 to 60% of itself, and typically moves a centre by 0.1 eV, or by 0.3 for an early metal's d and 0.7 for a metal's p."}, "notes": ["Our DFT code projects the states on free atoms' orbitals, made orthogonal by Löwdin's method, and our own script averages over energy, so counts and shares are approximate.", "A shell's centre is the mean energy of the middle 80% of its filled states, over all its element's atoms, and its marks are the means around their 10% and 90% points. Its count includes its share of the bonds, so a formally empty shell has one too.", "Energies are from the Fermi level, and states are counted down to −12 eV, or −17 for Sc 3d, In 5s and In 5p. A shell may have gaps between its marks, so its centre is a mean and needn't be a level. Weight in a distant band can pull a mark far out, and the centre too.", "Densities of states are of both spins, and are converged to about 5%, except beside narrow peaks and in dips. Those at the Fermi level are averaged over about 0.1 eV, so beside a steep edge they take in its tail.", "The rest of the states lies in shells that aren't named, such as most elements' outer s, or in no orbital, as between the atoms. Most metals' empty p shells aren't projected on, so their neighbours' counts and shares take in part of that weight.", "The d shell of Sc is wide enough to take in part of the neighbours' states, so its weight in the filled states and at the Fermi level can be too high.", "These states are calculated without spin–orbit coupling, which would split In 5p."], "values": {"filled_shells": {"Sc 3d": {"electrons_per_atom": 2.0, "centre_eV": -2.07, "lower_mark_eV": -5.2, "upper_mark_eV": -0.3}, "Cu 3d": {"electrons_per_atom": 9.7, "centre_eV": -3.28, "lower_mark_eV": -4.0, "upper_mark_eV": -2.5}, "In 5s": {"electrons_per_atom": 1.2, "centre_eV": -6.43, "lower_mark_eV": -8.3, "upper_mark_eV": -2.2}, "In 5p": {"electrons_per_atom": 3.0, "centre_eV": -2.93, "lower_mark_eV": -5.6, "upper_mark_eV": -0.6}}, "states_at_the_fermi_level_per_eV_per_atom": 0.36, "mean_states_per_eV_per_atom_in_ranges_from_the_fermi_level": {"−1.5 to 0 eV": 0.47, "−0.3 to 0 eV": 0.39, "0 to 0.3 eV": 0.29, "0 to 1.5 eV": 0.3}, "shares_at_the_fermi_level_percent": {"Sc 3d": 53, "In 5p": 19, "Cu 3d": 12, "In 5s": 1, "the rest": 15}, "states_at_the_fermi_level_per_eV_per_atom_of_its_element": {"Sc 3d": 0.76, "Cu 3d": 0.082, "In 5s": 0.017, "In 5p": 0.28}}, "structure": {"cell": {"a": 6.362}, "sites": [["Sc", "4a", 0, 0, 0], ["Cu", "8c", 0.25, 0.25, 0.25], ["In", "4b", 0.5, 0.5, 0.5]], "relaxed_in": "r²SCAN", "starting_structure": "a measured one from the Crystallography Open Database"}, "ground_state": {"method": "r²SCAN", "program": "our DFT code", "energy_above_hull_meV_per_atom": 9, "magnetic_order": "none"}, "notes_on_the_results": {"notes": ["Within 1.5 eV of the Fermi level the density of states, per eV and atom and averaged over about 0.1 eV, is highest (0.52) at −0.45 eV. Within 1.5 eV of the Fermi level it is lowest (0.21) at +0.50 eV."]}, "run_times": {"this_property": ["Our DFT code, r²SCAN single point with density of states (4 atoms, 10×10×10 k-mesh, 18×18×18 k-mesh for the density of states): 11 s on 4 vCPUs (AMD EPYC)."]}}